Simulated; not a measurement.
{"formula": "Sc2CoSi3", "space_group": "Cm", "property": "Bader charges", "method": {"name": "r²SCAN, with Bader's analysis of the density", "program": "our DFT code", "known_error": "In our tests on over 100 crystals, our DFT code's and VASP's mean charges of an element differed by 0.01 e in the median, and by about 0.3 e at most, in perchlorates, where our DFT code's match a calculation with all the electrons."}, "notes": ["Sites are numbered by element in the order of the structure's list, and are given only where an element's atoms differ by 0.05 e or more.", "A Bader charge is not an oxidation state: in a salt it's usually smaller, and in an alloy it also counts how the atoms share the space.", "Our own script averages the atoms' charges, and gives any maximum of the density on a bond between two like atoms of a non-metal or metalloid to those atoms.", "Electrons between the atoms, as in an electride, count as an atom's unless the density has a maximum there.", "The remaining notes are on the crystal's structure and ground state.", "r²SCAN puts the magnetic metals Cr, Fe and Co too low in energy beside many of their compounds, so one that has been made can seem unstable, most of all where that element is among its competing phases."], "structure": {"cell": {"a": 9.517, "b": 3.962, "c": 6.41, "beta": 130.75}, "sites": [["Sc", "2a", 0, 0, 0], ["Sc", "2a", 0.1134, 0, 0.6017], ["Co", "2a", 0.383, 0, 0.557], ["Si", "2a", 0.3818, 0, 0.1967], ["Si", "2a", 0.6785, 0, 0.9464], ["Si", "2a", 0.7367, 0, 0.4133]], "relaxed_in": "r²SCAN", "starting_structure": "a calculated one from the Alexandria database"}, "values": {"mean_charges_e": {"Sc": 1.51, "Co": -1.07, "Si": -0.65}, "charges_of_unlike_sites_e": {"Si1": -0.71, "Si2": -0.74, "Si3": -0.5}, "mean_basin_volumes_Å3": {"Sc": 10.8, "Co": 15.8, "Si": 18.1}}, "ground_state": {"method": "r²SCAN", "program": "our DFT code", "energy_above_hull_meV_per_atom": 121, "magnetic_order": "none"}, "run_times": {"this_property": ["Our DFT code, r²SCAN single point with Bader charges (6 atoms, 1,080 k-points): 32 s on 4 vCPUs (AMD EPYC)."]}}